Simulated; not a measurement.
{"material": "amorphous SiO₂/largely crystalline HfO₂ with an oxide layer of 75% Ge and 25% Ti", "family": "dipole layers between amorphous silica and largely crystalline hafnia", "design": {"dopant": "Ge", "codopant": "Ti", "share": 25}, "added_cations_1e14_per_cm2": {"Ge": 5.44, "Ti": 1.81}, "method": "Learned potentials made this structure. NEP89 quenched the two films, and PET-MAD relaxed them, and then, with every mass set to 25 u, melted the middle of the stack at 5000 K, held it at 3200 K for 4.5 ps, cooled it to 1400 K in 9 ps and then to 100 K, and relaxed it. r²SCAN at 500 eV (PAW, Γ point, dipole correction) then relaxed it for up to 12 steps, towards 0.12 eV/Å. Atoms tagged 0 stayed where the potentials put them, and those tagged 2 moved as one body. The undoped stacks' and crystalline oxides' values were calculated beforehand in the DFT code, with the same PAW files. A threshold shift is the vacuum step of a blank, which is the same stack with a layer of HfO₂, less this stack's.", "check_against_measurements": "This method missed its check: for six elements, differences between mean shifts were 0.32 V off, where 0.25 was allowed and predicting no change gives 0.44. That supports a large change's direction, and not its size. The other quantities are unchecked. No measured shift was compared for Ge. Measured with Ti alone, in other stacks: about +0.25 V for 1 nm of its oxide (Maeng et al., Applied Physics Letters 96, 082905, 2010).", "limits": "There is no silicon channel, gate metal or fixed charge, and the layer was put at the interface by hand. The potentials have no explicit long-range electrostatics. PET-MAD's energies favour large dipoles more than r²SCAN's do, so it probably exaggerates differences between layers. The slab's free faces can set its gap. The melt's height is fixed by an assumed volume for each oxide, which the added thickness mostly repeats.", "note": "This is one small glass. Its step scatters from glass to glass by 0.6 to 1.2 V, depending on the layer, so only the mean of many is a prediction. A state's shares are as the DFT code divides it among the atoms, and another division would give other shares.", "zero_of_the_shifts": "The blank only adds HfO₂ to HfO₂, which should shift nothing, yet its vacuum step lies 0.26 ± 0.05 V from that of the stack with no layer, for an unknown cause. So the zero of these shifts is unsure by about that much, and those from the blank were mostly more negative than the measured ones. This layer's mean shift is negative from the blank and positive from the stack with no layer, so the calculation doesn't show which way it moves a threshold.", "threshold_shift_of_all_cells_V": {"mean": -0.03, "standard_error": 0.064, "cells": 124, "mean_from_the_stack_with_no_layer": 0.237}, "r2SCAN": {"vacuum_step_hafnia_less_silica_eV": -1.757, "slab_gap_eV": 3.902, "highest_filled_state_shares": {"O": 0.95, "Si": 0.0, "Hf": 0.05, "Ti": 0.0, "Ge": 0.0}, "lowest_empty_state_shares": {"O": 0.22, "Si": 0.01, "Hf": 0.05, "Ti": 0.71, "Ge": 0.02}, "threshold_shift_V": 0.164, "largest_force_left_eV_per_angstrom": 0.068, "dopants": {"Ge": {"effective_coordination_number": 4.09, "oxygen_bond_angstrom": 1.769, "share_of_its_oxygens_on_Si": 0.05, "share_of_its_oxygens_on_Hf": 0.62}, "Ti": {"effective_coordination_number": 3.74, "oxygen_bond_angstrom": 1.814, "share_of_its_oxygens_on_Si": 0.25, "share_of_its_oxygens_on_Hf": 0.5}}, "Si_O_Si_bridges": 46, "oxygens_on_one_Si": 4, "O_O_bonds": 0}, "structure_from_the_learned_potentials": {"cell_angstrom": [10.5, 10.5, 29.0], "elements": "O O O Si O O Si O O Si Si Si O O Si Si O Si O Si O Si Si Si O O Si O Si O O O Si Si O O Si O O Si O O Si O O O O O O O O O O Si O Si Si O O Si O O O O O O O O Si O O O O O O O Hf Hf Hf Hf Hf Hf O Hf O Hf O O O O Hf O Hf O O O Hf O O Hf O O O O O O Hf Hf O O O O Hf Hf O O O O O O O O O O Hf O O O O O Hf Hf Hf Hf O Hf O Hf O O O O O Hf O Ti O O O Ti Ge O Ge Ge Ge O O O O O O O O Ge O Ge O O", "tags": "100100001000001110111101111100100010100001000010111100110001100001110101211222212111111212221122221122111111212121212111212221212211222212121221111111111111111111111111", "positions_angstrom": [[1.328, 10.441, 12.743], [1.394, 6.51, 7.423], [8.62, 4.161, 5.166], [0.625, 6.668, 10.897], [8.257, 10.079, 8.706], [5.277, 7.773, 5.638], [3.845, 8.242, 6.206], [9.301, 0.424, 6.604], [5.094, 8.28, 10.202], [4.896, 7.31, 8.916], [1.675, 0.043, 8.792], [8.517, 4.153, 8.294], [9.757, 8.275, 7.337], [2.667, 0.768, 7.754], [8.365, 10.161, 10.408], [7.033, 2.463, 11.029], [8.02, 2.544, 15.391], [6.628, 7.547, 6.492], [4.292, 5.911, 9.44], [2.026, 9.494, 11.654], [4.12, 1.997, 9.952], [7.451, 7.753, 12.417], [4.367, 3.67, 6.209], [4.578, 8.095, 11.741], [9.801, 0.031, 11.121], [9.987, 5.743, 11.644], [8.518, 5.132, 11.202], [1.216, 8.052, 11.558], [2.022, 5.938, 6.041], [6.277, 7.185, 8.059], [7.934, 8.785, 11.243], [3.202, 4.806, 6.074], [3.911, 0.792, 6.744], [8.727, 9.536, 7.255], [6.51, 2.803, 9.508], [3.847, 7.892, 7.81], [10.229, 0.169, 12.713], [3.892, 2.138, 5.786], [4.679, 3.568, 7.798], [0.535, 7.675, 8.144], [0.061, 2.708, 6.335], [8.112, 3.577, 11.589], [7.195, 4.681, 5.836], [7.486, 8.92, 6.424], [1.434, 8.998, 8.388], [0.747, 5.16, 5.324], [6.351, 5.907, 16.178], [3.81, 9.864, 5.963], [10.426, 7.134, 9.525], [7.466, 0.905, 10.92], [5.808, 1.04, 16.774], [5.739, 2.512, 11.994], [7.202, 4.192, 7.374], [10.064, 4.243, 5.986], [7.478, 6.236, 11.807], [3.445, 5.58, 10.789], [5.148, 2.332, 8.727], [7.341, 6.294, 5.775], [0.371, 0.977, 8.59], [4.196, 2.61, 11.463], [2.147, 10.395, 10.312], [2.702, 7.331, 5.451], [9.688, 4.899, 7.437], [8.979, 2.593, 8.411], [5.714, 4.137, 5.358], [1.855, 5.681, 10.561], [3.239, 1.968, 12.566], [8.38, 5.059, 9.601], [9.943, 1.676, 7.459], [3.863, 6.674, 11.89], [5.21, 1.019, 7.74], [3.542, 9.237, 12.142], [9.988, 0.84, 23.834], [2.317, 1.806, 15.489], [8.188, 1.61, 18.035], [1.239, 3.233, 21.818], [2.991, 4.65, 22.299], [1.238, 1.988, 23.406], [8.244, 7.232, 23.409], [4.306, 4.9, 16.045], [6.49, 4.652, 22.299], [8.105, 8.335, 19.516], [2.745, 8.18, 16.366], [6.82, 5.537, 18.134], [1.119, 1.595, 17.999], [9.092, 8.992, 15.354], [4.19, 10.135, 17.931], [8.25, 8.482, 21.827], [6.415, 4.498, 20.06], [1.24, 5.761, 22.019], [9.991, 9.897, 22.312], [1.242, 8.482, 21.826], [0.94, 8.206, 19.778], [9.933, 0.358, 16.08], [9.994, 8.529, 23.788], [2.99, 8.531, 23.782], [8.24, 1.986, 23.404], [2.988, 3.283, 23.774], [7.496, 10.163, 15.097], [7.941, 2.82, 19.733], [9.989, 3.282, 23.779], [4.739, 0.512, 22.015], [4.53, 3.378, 14.824], [6.335, 7.152, 19.494], [4.68, 5.58, 18.208], [3.032, 7.78, 19.191], [4.442, 6.621, 19.94], [9.94, 0.367, 18.267], [4.742, 5.765, 22.011], [9.932, 9.633, 20.089], [6.487, 3.282, 23.77], [3.286, 4.885, 20.206], [2.988, 9.899, 22.308], [4.499, 3.508, 19.137], [2.995, 6.088, 23.827], [8.39, 4.199, 18.327], [8.242, 0.509, 22.02], [10.115, 4.338, 20.277], [8.678, 9.295, 17.834], [9.837, 7.065, 20.065], [2.989, 0.842, 23.83], [6.032, 3.609, 17.372], [1.238, 0.51, 22.021], [4.737, 3.238, 21.816], [6.489, 9.9, 22.307], [8.409, 6.741, 18.08], [6.491, 6.088, 23.826], [4.686, 0.322, 14.418], [8.246, 3.233, 21.818], [8.242, 5.762, 22.015], [9.988, 5.497, 18.671], [4.713, 0.369, 19.719], [4.738, 1.988, 23.4], [4.743, 7.235, 23.406], [9.99, 6.087, 23.831], [9.991, 4.648, 22.304], [1.189, 9.501, 18.223], [1.242, 7.234, 23.41], [3.336, 3.435, 17.354], [6.492, 8.53, 23.779], [2.317, 5.481, 15.965], [4.741, 8.487, 21.823], [6.487, 0.842, 23.828], [1.11, 2.787, 19.733], [5.86, 8.121, 12.75], [5.975, 7.185, 14.9], [3.82, 4.157, 11.332], [4.518, 6.314, 14.553], [5.967, 2.03, 19.592], [3.695, 1.853, 14.347], [1.474, 6.941, 16.371], [3.022, 9.982, 20.318], [9.668, 1.895, 15.175], [7.046, 2.245, 16.803], [5.847, 10.262, 15.566], [3.197, 2.124, 19.74], [7.834, 7.607, 14.029], [0.932, 6.814, 18.096], [5.529, 8.578, 15.957], [6.473, 9.804, 20.149], [9.858, 1.575, 13.456], [9.635, 9.446, 13.559], [0.139, 3.174, 15.863], [2.878, 9.071, 17.837], [9.836, 1.788, 19.856], [1.665, 2.863, 16.804], [0.95, 4.063, 18.174], [0.02, 7.57, 15.664]]}, "structure_after_r2SCAN": {"cell_angstrom": [10.5, 10.5, 29.0], "elements": "O O O Si O O Si O O Si Si Si O O Si Si O Si O Si O Si Si Si O O Si O Si O O O Si Si O O Si O O Si O O Si O O O O O O O O O O Si O Si Si O O Si O O O O O O O O Si O O O O O O O Hf Hf Hf Hf Hf Hf O Hf O Hf O O O O Hf O Hf O O O Hf O O Hf O O O O O O Hf Hf O O O O Hf Hf O O O O O O O O O O Hf O O O O O Hf Hf Hf Hf O Hf O Hf O O O O O Hf O Ti O O O Ti Ge O Ge Ge Ge O O O O O O O O Ge O Ge O O", "tags": "100100001000001110111101111100100010100001000010111100110001100001110101211222212111111212221122221122111111212121212111212221212211222212121221111111111111111111111111", "positions_angstrom": [[1.26, 10.376, 12.745], [1.394, 6.51, 7.423], [8.62, 4.161, 5.166], [0.6, 6.63, 10.879], [8.257, 10.079, 8.706], [5.277, 7.773, 5.638], [3.845, 8.242, 6.206], [9.301, 0.424, 6.604], [5.062, 8.3, 10.187], [4.896, 7.31, 8.916], [1.675, 0.043, 8.792], [8.517, 4.153, 8.294], [9.757, 8.275, 7.337], [2.667, 0.768, 7.754], [8.335, 10.13, 10.382], [7.007, 2.43, 11.039], [7.837, 2.452, 15.182], [6.628, 7.547, 6.492], [4.286, 5.906, 9.429], [1.982, 9.462, 11.643], [4.089, 2.007, 9.914], [7.392, 7.717, 12.363], [4.367, 3.67, 6.209], [4.514, 8.087, 11.706], [9.799, -0.072, 11.044], [9.946, 5.732, 11.638], [8.483, 5.109, 11.196], [1.197, 8.009, 11.539], [2.022, 5.938, 6.041], [6.277, 7.185, 8.059], [7.852, 8.761, 11.201], [3.202, 4.806, 6.074], [3.911, 0.792, 6.744], [8.727, 9.536, 7.255], [6.505, 2.78, 9.516], [3.847, 7.892, 7.81], [10.162, 0.085, 12.643], [3.892, 2.138, 5.786], [4.679, 3.568, 7.798], [0.535, 7.675, 8.144], [0.061, 2.708, 6.335], [8.062, 3.568, 11.6], [7.195, 4.681, 5.836], [7.486, 8.92, 6.424], [1.434, 8.998, 8.388], [0.747, 5.16, 5.324], [6.215, 5.704, 15.956], [3.81, 9.864, 5.963], [10.412, 7.112, 9.509], [7.482, 0.889, 10.932], [5.642, 0.89, 16.596], [5.692, 2.441, 11.98], [7.202, 4.192, 7.374], [10.064, 4.243, 5.986], [7.413, 6.208, 11.745], [3.413, 5.551, 10.754], [5.148, 2.332, 8.727], [7.341, 6.294, 5.775], [0.371, 0.977, 8.59], [4.16, 2.59, 11.429], [2.131, 10.381, 10.316], [2.702, 7.331, 5.451], [9.688, 4.899, 7.437], [8.979, 2.593, 8.411], [5.714, 4.137, 5.358], [1.82, 5.629, 10.526], [3.142, 1.893, 12.437], [8.369, 5.045, 9.6], [9.943, 1.676, 7.459], [3.791, 6.675, 11.834], [5.21, 1.019, 7.74], [3.497, 9.222, 12.139], [9.807, 0.647, 23.588], [2.11, 1.719, 15.28], [8.024, 1.471, 17.807], [1.058, 3.04, 21.572], [2.81, 4.458, 22.054], [1.058, 1.795, 23.16], [8.064, 7.04, 23.164], [4.148, 4.756, 15.852], [6.31, 4.459, 22.053], [7.945, 8.178, 19.264], [2.592, 8.01, 16.106], [6.67, 5.385, 17.912], [0.953, 1.474, 17.772], [8.932, 8.882, 15.243], [4.022, 9.959, 17.693], [8.069, 8.289, 21.581], [6.244, 4.328, 19.84], [1.06, 5.568, 21.773], [9.811, 9.704, 22.066], [1.061, 8.289, 21.58], [0.786, 8.059, 19.52], [9.762, 0.291, 15.898], [9.814, 8.336, 23.543], [2.809, 8.338, 23.536], [8.059, 1.793, 23.158], [2.808, 3.09, 23.529], [7.338, 10.068, 14.901], [7.772, 2.663, 19.493], [9.808, 3.089, 23.534], [4.559, 0.319, 21.77], [4.431, 3.224, 14.663], [6.19, 6.974, 19.286], [4.532, 5.431, 17.979], [2.876, 7.603, 18.929], [4.286, 6.462, 19.706], [9.792, 0.244, 18.041], [4.561, 5.572, 21.765], [9.758, 9.464, 19.843], [6.307, 3.089, 23.524], [3.12, 4.726, 19.969], [2.807, 9.706, 22.063], [4.342, 3.338, 18.929], [2.814, 5.895, 23.582], [8.236, 4.061, 18.11], [8.061, 0.316, 21.774], [9.943, 4.177, 20.039], [8.545, 9.145, 17.569], [9.684, 6.91, 19.825], [2.809, 0.649, 23.585], [5.876, 3.447, 17.202], [1.057, 0.317, 21.775], [4.557, 3.046, 21.57], [6.309, 9.707, 22.062], [8.247, 6.604, 17.833], [6.311, 5.896, 23.581], [4.492, 0.149, 14.297], [8.065, 3.04, 21.572], [8.062, 5.569, 21.77], [9.828, 5.357, 18.436], [4.532, 0.202, 19.478], [4.558, 1.795, 23.154], [4.562, 7.042, 23.16], [9.81, 5.894, 23.586], [9.811, 4.455, 22.058], [1.035, 9.36, 17.967], [1.061, 7.041, 23.165], [3.176, 3.306, 17.149], [6.312, 8.338, 23.534], [2.143, 5.303, 15.725], [4.56, 8.294, 21.578], [6.307, 0.649, 23.583], [0.938, 2.643, 19.498], [5.795, 8.058, 12.715], [5.843, 7.035, 14.746], [3.826, 4.152, 11.344], [4.347, 6.221, 14.412], [5.804, 1.856, 19.38], [3.546, 1.718, 14.215], [1.313, 6.777, 16.107], [2.843, 9.795, 20.072], [9.495, 1.829, 15.003], [6.872, 2.1, 16.582], [5.696, 10.101, 15.399], [3.029, 1.963, 19.506], [7.757, 7.511, 13.964], [0.772, 6.672, 17.842], [5.451, 8.412, 15.847], [6.296, 9.625, 19.902], [9.731, 1.51, 13.299], [9.526, 9.376, 13.466], [-0.049, 3.117, 15.684], [2.713, 8.894, 17.58], [9.67, 1.63, 19.635], [1.49, 2.777, 16.593], [0.803, 3.945, 17.968], [-0.141, 7.419, 15.434]]}, "run_times": ["melt and quench of 2 cells with the learned potential PET-MAD, 64 runs (168 atoms): 2,478 to 6,967 s each on 4 vCPUs (AMD EPYC, Intel Xeon).", "r²SCAN relaxation, 127 runs (168 atoms): 91 to 1,007 s each on 16 vCPUs (AMD EPYC, Intel Xeon).", "HSE06 single point, 4 runs (168 atoms): 656 to 1,028 s each on 16 vCPUs (AMD EPYC, Intel Xeon)."]}